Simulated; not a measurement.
{"formula": "Ca4PtAg2", "space_group": "R-3m", "property": "Bader charges", "method": {"name": "r²SCAN, with Bader's analysis of the density", "program": "our DFT code", "known_error": "In our tests on over 100 crystals, our DFT code's and VASP's mean charges of an element differed by 0.01 e in the median, and by about 0.3 e at most, in perchlorates, where our DFT code's match a calculation with all the electrons."}, "notes": ["A Bader charge is not an oxidation state: in a salt it's usually smaller, and in an alloy it also counts how the atoms share the space.", "Our own script averages the atoms' charges, and gives any maximum of the density on a bond between two like atoms of a non-metal or metalloid to those atoms.", "Electrons between the atoms, as in an electride, count as an atom's unless the density has a maximum there.", "The values leave out spin–orbit coupling."], "values": {"mean_charges_e": {"Ca": 1.31, "Pt": -1.96, "Ag": -1.63}, "mean_basin_volumes_Å3": {"Ca": 16.2, "Pt": 36.1, "Ag": 43.5}}, "structure": {"cell": {"a": 5.083, "c": 25.226}, "sites": [["Ca", "6c", 0, 0, 0.1213], ["Ca", "6c", 0, 0, 0.3709], ["Pt", "3a", 0, 0, 0], ["Ag", "6c", 0, 0, 0.2493]], "relaxed_in": "r²SCAN", "starting_structure": "a calculated one from the Alexandria database"}, "ground_state": {"method": "r²SCAN", "program": "our DFT code", "energy_above_hull_meV_per_atom": 94, "magnetic_order": "none"}, "run_times": {"this_property": ["Our DFT code, r²SCAN single point with Bader charges (7 atoms, 500 k-points): 21 s on 4 vCPUs (Intel Xeon)."]}}